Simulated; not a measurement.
{"material": "amorphous Zr₀.₇Al₀.₃O₁.₃₅N₀.₃₄ on GaN", "family": "amorphous insulators on GaN and silicon carbide", "design": {"channel": "GaN", "host": "Zr", "guest": "Al", "share": 0.3, "nitrogen": 0.2}, "what": "one periodic stack of amorphous Zr₀.₇Al₀.₃O₁.₃₅N₀.₃₄ and GaN(0001), with two interfaces", "formula": "Al13Ga120Zr30H18N137O63", "method": "Quenched from the melt with the learned potential PET-MAD, and partly relaxed in r²SCAN with the channel's inner planes held. The barriers use this stack's line-up, HSE06 edges for the channel, and dielectric-dependent PBE0 edges for the vibrating glass. The channel is two mirrored halves, whose backs are capped with hydrogen and face each other across a gap.", "check_against_measurements": {"summary": "Barriers for holes were compared with 18 photoemission values from three groups, mostly of simple oxides on GaN. A change of insulator within one group's values was 0.63 eV off, against 1.03 eV for predicting no change, but among the metal oxides alone it was hardly better than predicting no change. Barriers for electrons failed the same check (1.6 eV off, no better than no change), and oxynitrides, the interface's own dipole and the other properties are unchecked.", "properties": {"barrier for holes": {"bar": "missed, with an error in a change of 0.63 eV, where 0.5 was allowed and predicting no change gives 1.03", "least_change_taken_as_resolved": "0.65 eV"}}, "failed": {"barrier for electrons": "an error in a change of 1.63 eV, against a bar of 0.50 and 1.60 for predicting no change"}}, "known_limit": "Against 12 measured cases on GaN and SiC, ten of this method's conduction edges were within about 0.8 eV, as often high as low. MgO's was about 3 eV too low, and that of an oxide of Al and Ti 1.5 eV too high. So a change in the barrier for electrons between insulators was no better than predicting none.", "caveats": ["By our own rule, a cell is partly crystallised if its cations' strongest Bragg peak is over half a perfect crystal's. Glassy ones have 0.15 to 0.4 of it, and some lie between.", "The hybrid's gaps of these glasses can miss those of real films by about 2 eV either way. Silica's is 9.9 eV against a measured 8.9 (Afanas'ev and Stesmans, 2000), and MgO's barriers on GaN are 2.3 eV for holes and 0.1 for electrons, against a measured 1.2 and 2.8 (Supardan and colleagues, 2019)."], "against_photoemission": "This very pair wasn't compared. In the check's ZrO₂ on GaN, the insulator's conduction edge over the channel's valence edge is 0.32 eV below one group's measured value, and the barrier for holes is 0.75 eV above one group's measured value. Nitrogen moves the valence edge, and this design may miss by another amount.", "quench_ps": 13.8, "partly_crystallised": false, "strongest_bragg_peak_of_the_cations": 0.289, "barriers_ev": {"electrons": 0.956, "holes": 0.373}, "r2scan_gap_at_one_k_point_ev": 2.221, "largest_force_left_ev_angstrom": 0.059, "structure_from_learned_potential": {"lattice_angstrom": [[9.567, 5.524, 0.0], [-9.567, 5.524, 0.0], [0.0, 0.0, 45.517]], "sites_fractional": [["Ga", 0.0013, 0.4987, 0.6158], ["Ga", 0.1618, 0.8321, 0.6147], ["Ga", 0.0003, 0.0005, 0.6159], ["Ga", 0.1694, 0.3359, 0.6174], ["Ga", 0.335, 0.6652, 0.6179], ["Ga", 0.3318, 0.17, 0.6152], ["Ga", 0.5016, 0.5009, 0.6159], ["Ga", 0.6663, 0.8348, 0.6187], ["Ga", 0.5001, 0.9966, 0.6155], ["Ga", 0.6695, 0.3361, 0.615], ["Ga", 0.8365, 0.6695, 0.6151], ["Ga", 0.8357, 0.1632, 0.6164], ["N", 0.1697, 0.6672, 0.6031], ["N", 0.3336, 0.0017, 0.6025], ["N", 0.1664, 0.1693, 0.602], ["N", 0.3343, 0.5004, 0.6024], ["N", 0.4999, 0.8303, 0.6025], ["N", 0.5014, 0.334, 0.6021], ["N", 0.6675, 0.6691, 0.6034], ["N", 0.8312, 0.9967, 0.602], ["N", 0.6685, 0.1671, 0.6029], ["N", 0.8347, 0.501, 0.6015], ["N", 0.9993, 0.8352, 0.6005], ["N", 0.0014, 0.3309, 0.6029], ["Ga", 0.1677, 0.6667, 0.5596], ["Ga", 0.3334, 0.0004, 0.5593], ["Ga", 0.1663, 0.1672, 0.5593], ["Ga", 0.3331, 0.5, 0.5596], ["Ga", 0.5002, 0.8322, 0.5596], ["Ga", 0.5002, 0.3335, 0.5591], ["Ga", 0.6669, 0.6678, 0.5599], ["Ga", 0.8326, 0.999, 0.5595], ["Ga", 0.6673, 0.1667, 0.5595], ["Ga", 0.8337, 0.5004, 0.5589], ["Ga", 0.9998, 0.8339, 0.5585], ["Ga", 0.0003, 0.3325, 0.5597], ["N", 0.0, 0.5, 0.5453], ["N", 0.1667, 0.8333, 0.5453], ["N", 0.0, 0.0, 0.5453], ["N", 0.1667, 0.3333, 0.5453], ["N", 0.3333, 0.6667, 0.5453], ["N", 0.3333, 0.1667, 0.5453], ["N", 0.5, 0.5, 0.5453], ["N", 0.6667, 0.8333, 0.5453], ["N", 0.5, 0.0, 0.5453], ["N", 0.6667, 0.3333, 0.5453], ["N", 0.8333, 0.6667, 0.5453], ["N", 0.8333, 0.1667, 0.5453], ["Ga", 0.0, 0.5, 0.5023], ["Ga", 0.1667, 0.8333, 0.5023], ["Ga", 0.0, 0.0, 0.5023], ["Ga", 0.1667, 0.3333, 0.5023], ["Ga", 0.3333, 0.6667, 0.5023], ["Ga", 0.3333, 0.1667, 0.5023], ["Ga", 0.5, 0.5, 0.5023], ["Ga", 0.6667, 0.8333, 0.5023], ["Ga", 0.5, 0.0, 0.5023], ["Ga", 0.6667, 0.3333, 0.5023], ["Ga", 0.8333, 0.6667, 0.5023], ["Ga", 0.8333, 0.1667, 0.5023], ["N", 0.1667, 0.6667, 0.4882], ["N", 0.3333, 1.0, 0.4882], ["N", 0.1667, 0.1667, 0.4882], ["N", 0.3333, 0.5, 0.4882], ["N", 0.5, 0.8333, 0.4882], ["N", 0.5, 0.3333, 0.4882], ["N", 0.6667, 0.6667, 0.4882], ["N", 0.8333, 1.0, 0.4882], ["N", 0.6667, 0.1667, 0.4882], ["N", 0.8333, 0.5, 0.4882], ["N", 0.0, 0.8333, 0.4882], ["N", 1.0, 0.3333, 0.4882], ["Ga", 0.1667, 0.6667, 0.4452], ["Ga", 0.3333, 1.0, 0.4452], ["Ga", 0.1667, 0.1667, 0.4452], ["Ga", 0.3333, 0.5, 0.4452], ["Ga", 0.5, 0.8333, 0.4452], ["Ga", 0.5, 0.3333, 0.4452], ["Ga", 0.6667, 0.6667, 0.4452], ["Ga", 0.8333, 1.0, 0.4452], ["Ga", 0.6667, 0.1667, 0.4452], ["Ga", 0.8333, 0.5, 0.4452], ["Ga", 0.0, 0.8333, 0.4452], ["Ga", 1.0, 0.3333, 0.4452], ["N", 0.0, 0.5, 0.4312], ["N", 0.1667, 0.8333, 0.4312], ["N", 0.0, 0.0, 0.4312], ["N", 0.1667, 0.3333, 0.4312], ["N", 0.3333, 0.6667, 0.4312], ["N", 0.3333, 0.1667, 0.4312], ["N", 0.5, 0.5, 0.4312], ["N", 0.6667, 0.8333, 0.4312], ["N", 0.5, 0.0, 0.4312], ["N", 0.6667, 0.3333, 0.4312], ["N", 0.8333, 0.6667, 0.4312], ["N", 0.8333, 0.1667, 0.4312], ["Ga", 0.0, 0.5, 0.3882], ["Ga", 0.1667, 0.8333, 0.3882], ["Ga", 0.0, 0.0, 0.3882], ["Ga", 0.1667, 0.3333, 0.3882], ["Ga", 0.3333, 0.6667, 0.3882], ["Ga", 0.3333, 0.1667, 0.3882], ["Ga", 0.5, 0.5, 0.3882], ["Ga", 0.6667, 0.8333, 0.3882], ["Ga", 0.5, 0.0, 0.3882], ["Ga", 0.6667, 0.3333, 0.3882], ["Ga", 0.8333, 0.6667, 0.3882], ["Ga", 0.8333, 0.1667, 0.3882], ["N", 0.1667, 0.6667, 0.3741], ["N", 0.3333, 1.0, 0.3741], ["N", 0.1667, 0.1667, 0.3741], ["N", 0.3333, 0.5, 0.3741], ["N", 0.5, 0.8333, 0.3741], ["N", 0.5, 0.3333, 0.3741], ["N", 0.6667, 0.6667, 0.3741], ["N", 0.8333, 1.0, 0.3741], ["N", 0.6667, 0.1667, 0.3741], ["N", 0.8333, 0.5, 0.3741], ["N", 0.0, 0.8333, 0.3741], ["N", 1.0, 0.3333, 0.3741], ["H", 0.3333, 1.0, 0.3517], ["H", 0.1667, 0.1667, 0.3517], ["H", 0.3333, 0.5, 0.3517], ["H", 0.5, 0.8333, 0.3517], ["H", 0.6667, 0.6667, 0.3517], ["H", 0.6667, 0.1667, 0.3517], ["H", 0.8333, 0.5, 0.3517], ["H", 0.0, 0.8333, 0.3517], ["H", 1.0, 0.3333, 0.3517], ["Ga", 0.0074, 0.5055, 0.9996], ["Ga", 0.1731, 0.8452, 0.9984], ["Ga", 0.0037, 0.0094, 0.9983], ["Ga", 0.171, 0.3384, 0.0037], ["Ga", 0.3365, 0.671, 0.0012], ["Ga", 0.3373, 0.1748, 0.998], ["Ga", 0.5046, 0.5041, 0.0036], ["Ga", 0.6671, 0.838, 0.0003], ["Ga", 0.502, 0.0066, 0.0019], ["Ga", 0.6711, 0.3403, 0.9973], ["Ga", 0.8396, 0.676, 0.0006], ["Ga", 0.8357, 0.1753, 0.9993], ["N", 0.1697, 0.6758, 0.0131], ["N", 0.3351, 0.0079, 0.0142], ["N", 0.1686, 0.1684, 0.0142], ["N", 0.3384, 0.5065, 0.0158], ["N", 0.5027, 0.8385, 0.0146], ["N", 0.5039, 0.3353, 0.0145], ["N", 0.6737, 0.6752, 0.0151], ["N", 0.8363, 0.0062, 0.0124], ["N", 0.6696, 0.1741, 0.0138], ["N", 0.8397, 0.5078, 0.0127], ["N", 0.0055, 0.8433, 0.013], ["N", 0.002, 0.3384, 0.0148], ["Ga", 0.1667, 0.6681, 0.0566], ["Ga", 0.333, 0.001, 0.0569], ["Ga", 0.1673, 0.1658, 0.0571], ["Ga", 0.3342, 0.5011, 0.0581], ["Ga", 0.5005, 0.8339, 0.0574], ["Ga", 0.5004, 0.3321, 0.057], ["Ga", 0.6682, 0.6683, 0.0576], ["Ga", 0.8343, 0.001, 0.0564], ["Ga", 0.6673, 0.1682, 0.0567], ["Ga", 0.8337, 0.5005, 0.0563], ["Ga", 0.0013, 0.8351, 0.0565], ["Ga", 0.9995, 0.3338, 0.0574], ["N", 0.0, 0.5, 0.0711], ["N", 0.1667, 0.8333, 0.0711], ["N", 0.0, 0.0, 0.0711], ["N", 0.1667, 0.3333, 0.0711], ["N", 0.3333, 0.6667, 0.0711], ["N", 0.3333, 0.1667, 0.0711], ["N", 0.5, 0.5, 0.0711], ["N", 0.6667, 0.8333, 0.0711], ["N", 0.5, 0.0, 0.0711], ["N", 0.6667, 0.3333, 0.0711], ["N", 0.8333, 0.6667, 0.0711], ["N", 0.8333, 0.1667, 0.0711], ["Ga", 0.0, 0.5, 0.1141], ["Ga", 0.1667, 0.8333, 0.1141], ["Ga", 0.0, 0.0, 0.1141], ["Ga", 0.1667, 0.3333, 0.1141], ["Ga", 0.3333, 0.6667, 0.1141], ["Ga", 0.3333, 0.1667, 0.1141], ["Ga", 0.5, 0.5, 0.1141], ["Ga", 0.6667, 0.8333, 0.1141], ["Ga", 0.5, 0.0, 0.1141], ["Ga", 0.6667, 0.3333, 0.1141], ["Ga", 0.8333, 0.6667, 0.1141], ["Ga", 0.8333, 0.1667, 0.1141], ["N", 0.1667, 0.6667, 0.1282], ["N", 0.3333, 1.0, 0.1282], ["N", 0.1667, 0.1667, 0.1282], ["N", 0.3333, 0.5, 0.1282], ["N", 0.5, 0.8333, 0.1282], ["N", 0.5, 0.3333, 0.1282], ["N", 0.6667, 0.6667, 0.1282], ["N", 0.8333, 1.0, 0.1282], ["N", 0.6667, 0.1667, 0.1282], ["N", 0.8333, 0.5, 0.1282], ["N", 0.0, 0.8333, 0.1282], ["N", 1.0, 0.3333, 0.1282], ["Ga", 0.1667, 0.6667, 0.1712], ["Ga", 0.3333, 1.0, 0.1712], ["Ga", 0.1667, 0.1667, 0.1712], ["Ga", 0.3333, 0.5, 0.1712], ["Ga", 0.5, 0.8333, 0.1712], ["Ga", 0.5, 0.3333, 0.1712], ["Ga", 0.6667, 0.6667, 0.1712], ["Ga", 0.8333, 1.0, 0.1712], ["Ga", 0.6667, 0.1667, 0.1712], ["Ga", 0.8333, 0.5, 0.1712], ["Ga", 0.0, 0.8333, 0.1712], ["Ga", 1.0, 0.3333, 0.1712], ["N", 0.0, 0.5, 0.1852], ["N", 0.1667, 0.8333, 0.1852], ["N", 0.0, 0.0, 0.1852], ["N", 0.1667, 0.3333, 0.1852], ["N", 0.3333, 0.6667, 0.1852], ["N", 0.3333, 0.1667, 0.1852], ["N", 0.5, 0.5, 0.1852], ["N", 0.6667, 0.8333, 0.1852], ["N", 0.5, 0.0, 0.1852], ["N", 0.6667, 0.3333, 0.1852], ["N", 0.8333, 0.6667, 0.1852], ["N", 0.8333, 0.1667, 0.1852], ["Ga", 0.0, 0.5, 0.2282], ["Ga", 0.1667, 0.8333, 0.2282], ["Ga", 0.0, 0.0, 0.2282], ["Ga", 0.1667, 0.3333, 0.2282], ["Ga", 0.3333, 0.6667, 0.2282], ["Ga", 0.3333, 0.1667, 0.2282], ["Ga", 0.5, 0.5, 0.2282], ["Ga", 0.6667, 0.8333, 0.2282], ["Ga", 0.5, 0.0, 0.2282], ["Ga", 0.6667, 0.3333, 0.2282], ["Ga", 0.8333, 0.6667, 0.2282], ["Ga", 0.8333, 0.1667, 0.2282], ["N", 0.1667, 0.6667, 0.2423], ["N", 0.3333, 1.0, 0.2423], ["N", 0.1667, 0.1667, 0.2423], ["N", 0.3333, 0.5, 0.2423], ["N", 0.5, 0.8333, 0.2423], ["N", 0.5, 0.3333, 0.2423], ["N", 0.6667, 0.6667, 0.2423], ["N", 0.8333, 1.0, 0.2423], ["N", 0.6667, 0.1667, 0.2423], ["N", 0.8333, 0.5, 0.2423], ["N", 0.0, 0.8333, 0.2423], ["N", 1.0, 0.3333, 0.2423], ["H", 0.3333, 1.0, 0.2647], ["H", 0.1667, 0.1667, 0.2647], ["H", 0.3333, 0.5, 0.2647], ["H", 0.5, 0.8333, 0.2647], ["H", 0.6667, 0.6667, 0.2647], ["H", 0.6667, 0.1667, 0.2647], ["H", 0.8333, 0.5, 0.2647], ["H", 0.0, 0.8333, 0.2647], ["H", 1.0, 0.3333, 0.2647], ["O", 0.0521, 0.2789, 0.9177], ["O", 0.6568, 0.6436, 0.813], ["O", 0.0253, 0.1422, 0.8296], ["Zr", 0.723, 0.417, 0.7506], ["Al", 0.6747, 0.6773, 0.9481], ["Zr", 0.1856, 0.2043, 0.9313], ["O", 0.9292, 0.8228, 0.8453], ["N", 0.9501, 0.4012, 0.8265], ["Zr", 0.5213, 0.355, 0.6864], ["O", 0.826, 0.3328, 0.7057], ["N", 0.1916, 0.4008, 0.8582], ["O", 0.1494, 0.9899, 0.7015], ["Al", 0.8246, 0.9695, 0.7683], ["Al", 0.4064, 0.18, 0.8823], ["N", 0.2136, 0.034, 0.8273], ["O", 0.6121, 0.2165, 0.7602], ["O", 0.9002, 0.4057, 0.7614], ["Zr", 0.5924, 0.4971, 0.8504], ["Zr", 0.3176, 0.9181, 0.8369], ["N", 0.3405, 0.1817, 0.9556], ["O", 0.9745, 0.9383, 0.7759], ["O", 0.4693, 0.1079, 0.8569], ["O", 0.0285, 0.4916, 0.9586], ["N", 0.8871, 0.1564, 0.7757], ["Zr", 0.1397, 0.1654, 0.6838], ["O", 0.8168, 0.1292, 0.6571], ["O", 0.2429, 0.2718, 0.776], ["Al", 0.4595, 0.5538, 0.8983], ["Al", 0.9906, 0.84, 0.6766], ["Al", 0.8432, 0.48, 0.8196], ["O", 0.3382, 0.3491, 0.7037], ["O", 0.6645, 0.8517, 0.6604], ["O", 0.1463, 0.6724, 0.7558], ["Zr", 0.836, 0.085, 0.9233], ["N", 0.1583, 0.7338, 0.8549], ["O", 0.8309, 0.1864, 0.9591], ["Zr", 0.4685, 0.8357, 0.9327], ["Zr", 0.3245, 0.9986, 0.675], ["Al", 0.8339, 0.9815, 0.6769], ["N", 0.6943, 0.4949, 0.7086], ["O", 0.1693, 0.8825, 0.9573], ["N", 0.6421, 0.947, 0.9067], ["Zr", 0.2673, 0.4186, 0.8171], ["Zr", 0.3263, 0.4334, 0.7463], ["Al", 0.3572, 0.0218, 0.9397], ["N", 0.5011, 0.6147, 0.8598], ["O", 0.507, 0.3645, 0.8843], ["N", 0.3121, 0.6271, 0.8229], ["O", 0.85, 0.7264, 0.9591], ["O", 0.4352, 0.561, 0.7819], ["N", 0.9956, 0.0041, 0.6571], ["N", 0.688, 0.3613, 0.9558], ["O", 0.9873, 0.4867, 0.6554], ["Zr", 0.9794, 0.2876, 0.8687], ["Zr", 0.6708, 0.1588, 0.679], ["O", 0.9474, 0.0805, 0.885], ["O", 0.3643, 0.6435, 0.9066], ["Zr", 0.1863, 0.0739, 0.786], ["O", 0.4841, 0.1612, 0.9144], ["O", 0.623, 0.6007, 0.9135], ["O", 0.7545, 0.9089, 0.8059], ["O", 0.1368, 0.3815, 0.726], ["Zr", 0.1542, 0.6401, 0.7982], ["Zr", 0.2474, 0.6075, 0.8675], ["O", 0.8382, 0.8334, 0.6983], ["Zr", 0.9362, 0.2667, 0.7305], ["Zr", 0.624, 0.0695, 0.8758], ["Zr", 0.6918, 0.687, 0.7239], ["Al", 0.357, 0.5001, 0.6759], ["O", 0.6487, 0.8167, 0.9591], ["O", 0.7782, 0.1268, 0.8453], ["O", 0.4445, 0.3851, 0.8201], ["O", 0.9983, 0.7083, 0.7033], ["O", 0.0783, 0.5003, 0.8967], ["O", 0.8749, 0.5564, 0.9093], ["Zr", 0.8617, 0.7562, 0.8011], ["Zr", 0.1599, 0.8211, 0.7315], ["O", 0.4921, 0.4864, 0.6567], ["Zr", 0.4901, 0.8275, 0.6872], ["O", 0.0115, 0.8549, 0.9025], ["O", 0.1857, 0.3403, 0.964], ["O", 0.1455, 0.852, 0.6546], ["O", 0.1457, 0.4426, 0.7847], ["Zr", 0.1897, 0.4872, 0.9348], ["O", 0.7969, 0.5405, 0.8516], ["N", 0.801, 0.2326, 0.8988], ["O", 0.5176, 0.4235, 0.7527], ["O", 0.0108, 0.0189, 0.9531], ["O", 0.3234, 0.1744, 0.657], ["O", 0.196, 0.3487, 0.6587], ["O", 0.339, 0.404, 0.9185], ["O", 0.9671, 0.6522, 0.8039], ["Zr", 0.5259, 0.7403, 0.8244], ["O", 0.8632, 0.6769, 0.6551], ["O", 0.3301, 0.6586, 0.9607], ["O", 0.5458, 0.5184, 0.9645], ["N", 0.3352, 0.8665, 0.7093], ["O", 0.2305, 0.1281, 0.8909], ["O", 0.6721, 0.3442, 0.6569], ["Al", 0.9604, 0.3386, 0.79], ["O", 0.6968, 0.8375, 0.7481], ["Zr", 0.4897, 0.0525, 0.7368], ["Zr", 0.0616, 0.0206, 0.8602], ["Al", 0.0098, 0.8575, 0.9416], ["O", 0.2773, 0.0071, 0.7567], ["O", 0.7848, 0.6478, 0.7599], ["Al", 0.8543, 0.0871, 0.8165], ["Zr", 0.8554, 0.3912, 0.9306], ["O", 0.6933, 0.4387, 0.7977], ["O", 0.4672, 0.6228, 0.7088], ["O", 0.308, 0.8464, 0.798], ["O", 0.3487, 0.8938, 0.9126], ["O", 0.3567, 0.6503, 0.6589], ["O", 0.5012, 0.8879, 0.8465], ["Al", 0.5542, 0.4882, 0.789], ["Zr", 0.5288, 0.3612, 0.9343], ["N", 0.4909, 0.9823, 0.657], ["Zr", 0.8717, 0.5265, 0.6808], ["Zr", 0.9701, 0.6879, 0.8766], ["O", 0.4689, 0.9818, 0.9621], ["N", 0.6302, 0.0137, 0.7113], ["O", 0.9498, 0.1169, 0.7054], ["N", 0.492, 0.1664, 0.7022]]}, "structure_after_r2scan": {"lattice_angstrom": [[9.567, 5.524, 0.0], [-9.567, 5.524, 0.0], [0.0, 0.0, 45.517]], "sites_fractional": [["Ga", 0.998, 0.4954, 0.6168], ["Ga", 0.1589, 0.8303, 0.6151], ["Ga", 0.9982, 0.9992, 0.6167], ["Ga", 0.1667, 0.3322, 0.618], ["Ga", 0.3315, 0.6616, 0.6179], ["Ga", 0.3303, 0.1675, 0.6156], ["Ga", 0.4994, 0.4981, 0.6156], ["Ga", 0.6624, 0.832, 0.618], ["Ga", 0.4957, 0.9935, 0.6163], ["Ga", 0.6669, 0.3326, 0.6152], ["Ga", 0.8342, 0.6663, 0.6152], ["Ga", 0.8319, 0.1602, 0.6166], ["N", 0.1661, 0.6646, 0.6035], ["N", 0.3303, 0.9989, 0.6024], ["N", 0.1649, 0.1671, 0.6023], ["N", 0.3314, 0.4971, 0.6024], ["N", 0.4961, 0.8276, 0.6025], ["N", 0.4997, 0.3316, 0.602], ["N", 0.6655, 0.6666, 0.6033], ["N", 0.8289, 0.9946, 0.602], ["N", 0.665, 0.1637, 0.6029], ["N", 0.8325, 0.498, 0.6017], ["N", 0.9967, 0.8333, 0.6008], ["N", 0.9991, 0.3285, 0.6032], ["Ga", 0.1671, 0.6664, 0.56], ["Ga", 0.3331, 0.0001, 0.5595], ["Ga", 0.1661, 0.167, 0.5596], ["Ga", 0.3325, 0.4995, 0.5597], ["Ga", 0.4997, 0.8322, 0.5597], ["Ga", 0.4999, 0.3331, 0.5592], ["Ga", 0.6668, 0.6675, 0.5599], ["Ga", 0.8326, 0.9989, 0.5596], ["Ga", 0.6667, 0.1661, 0.5597], ["Ga", 0.8336, 0.5, 0.5592], ["Ga", 0.9996, 0.8339, 0.5588], ["Ga", 0.0002, 0.3324, 0.56], ["N", 0.0, 0.5, 0.5453], ["N", 0.1667, 0.8333, 0.5453], ["N", 0.0, 0.0, 0.5453], ["N", 0.1667, 0.3333, 0.5453], ["N", 0.3333, 0.6667, 0.5453], ["N", 0.3333, 0.1667, 0.5453], ["N", 0.5, 0.5, 0.5453], ["N", 0.6667, 0.8333, 0.5453], ["N", 0.5, 0.0, 0.5453], ["N", 0.6667, 0.3333, 0.5453], ["N", 0.8333, 0.6667, 0.5453], ["N", 0.8333, 0.1667, 0.5453], ["Ga", 0.0, 0.5, 0.5023], ["Ga", 0.1667, 0.8333, 0.5023], ["Ga", 0.0, 0.0, 0.5023], ["Ga", 0.1667, 0.3333, 0.5023], ["Ga", 0.3333, 0.6667, 0.5023], ["Ga", 0.3333, 0.1667, 0.5023], ["Ga", 0.5, 0.5, 0.5023], ["Ga", 0.6667, 0.8333, 0.5023], ["Ga", 0.5, 0.0, 0.5023], ["Ga", 0.6667, 0.3333, 0.5023], ["Ga", 0.8333, 0.6667, 0.5023], ["Ga", 0.8333, 0.1667, 0.5023], ["N", 0.1667, 0.6667, 0.4882], ["N", 0.3333, 1.0, 0.4882], ["N", 0.1667, 0.1667, 0.4882], ["N", 0.3333, 0.5, 0.4882], ["N", 0.5, 0.8333, 0.4882], ["N", 0.5, 0.3333, 0.4882], ["N", 0.6667, 0.6667, 0.4882], ["N", 0.8333, 1.0, 0.4882], ["N", 0.6667, 0.1667, 0.4882], ["N", 0.8333, 0.5, 0.4882], ["N", 0.0, 0.8333, 0.4882], ["N", 1.0, 0.3333, 0.4882], ["Ga", 0.1667, 0.6667, 0.4452], ["Ga", 0.3333, 1.0, 0.4452], ["Ga", 0.1667, 0.1667, 0.4452], ["Ga", 0.3333, 0.5, 0.4452], ["Ga", 0.5, 0.8333, 0.4452], ["Ga", 0.5, 0.3333, 0.4452], ["Ga", 0.6667, 0.6667, 0.4452], ["Ga", 0.8333, 1.0, 0.4452], ["Ga", 0.6667, 0.1667, 0.4452], ["Ga", 0.8333, 0.5, 0.4452], ["Ga", 0.0, 0.8333, 0.4452], ["Ga", 1.0, 0.3333, 0.4452], ["N", 0.0, 0.5, 0.4312], ["N", 0.1667, 0.8333, 0.4312], ["N", 0.0, 0.0, 0.4312], ["N", 0.1667, 0.3333, 0.4312], ["N", 0.3333, 0.6667, 0.4312], ["N", 0.3333, 0.1667, 0.4312], ["N", 0.5, 0.5, 0.4312], ["N", 0.6667, 0.8333, 0.4312], ["N", 0.5, 0.0, 0.4312], ["N", 0.6667, 0.3333, 0.4312], ["N", 0.8333, 0.6667, 0.4312], ["N", 0.8333, 0.1667, 0.4312], ["Ga", 0.0, 0.5, 0.3882], ["Ga", 0.1667, 0.8333, 0.3882], ["Ga", 0.0, 0.0, 0.3882], ["Ga", 0.1667, 0.3333, 0.3882], ["Ga", 0.3333, 0.6667, 0.3882], ["Ga", 0.3333, 0.1667, 0.3882], ["Ga", 0.5, 0.5, 0.3882], ["Ga", 0.6667, 0.8333, 0.3882], ["Ga", 0.5, 0.0, 0.3882], ["Ga", 0.6667, 0.3333, 0.3882], ["Ga", 0.8333, 0.6667, 0.3882], ["Ga", 0.8333, 0.1667, 0.3882], ["N", 0.1667, 0.6667, 0.3741], ["N", 0.3333, 1.0, 0.3741], ["N", 0.1667, 0.1667, 0.3741], ["N", 0.3333, 0.5, 0.3741], ["N", 0.5, 0.8333, 0.3741], ["N", 0.5, 0.3333, 0.3741], ["N", 0.6667, 0.6667, 0.3741], ["N", 0.8333, 1.0, 0.3741], ["N", 0.6667, 0.1667, 0.3741], ["N", 0.8333, 0.5, 0.3741], ["N", 0.0, 0.8333, 0.3741], ["N", 1.0, 0.3333, 0.3741], ["H", 0.3333, 1.0, 0.3517], ["H", 0.1667, 0.1667, 0.3517], ["H", 0.3333, 0.5, 0.3517], ["H", 0.5, 0.8333, 0.3517], ["H", 0.6667, 0.6667, 0.3517], ["H", 0.6667, 0.1667, 0.3517], ["H", 0.8333, 0.5, 0.3517], ["H", 0.0, 0.8333, 0.3517], ["H", 1.0, 0.3333, 0.3517], ["Ga", 0.0058, 0.5017, 0.9994], ["Ga", 0.1714, 0.8413, 0.9986], ["Ga", 0.002, 0.0049, 0.9976], ["Ga", 0.17, 0.3347, 0.0028], ["Ga", 0.3352, 0.6674, 0.0013], ["Ga", 0.3343, 0.1707, 0.9973], ["Ga", 0.5023, 0.4995, 0.0034], ["Ga", 0.6657, 0.8331, 0.0002], ["Ga", 0.5003, 0.0023, 0.0017], ["Ga", 0.6688, 0.336, 0.9978], ["Ga", 0.8384, 0.6719, 0.0006], ["Ga", 0.8337, 0.1702, 0.9995], ["N", 0.1683, 0.6722, 0.0131], ["N", 0.3337, 0.0046, 0.0141], ["N", 0.1662, 0.1646, 0.0139], ["N", 0.3367, 0.5029, 0.0157], ["N", 0.5019, 0.8348, 0.0147], ["N", 0.5014, 0.331, 0.0145], ["N", 0.6721, 0.6708, 0.015], ["N", 0.8351, 0.0017, 0.0124], ["N", 0.6682, 0.1697, 0.0139], ["N", 0.8389, 0.5044, 0.0128], ["N", 0.0039, 0.84, 0.0131], ["N", 0.0011, 0.3348, 0.0145], ["Ga", 0.1664, 0.6677, 0.0566], ["Ga", 0.3329, 0.001, 0.0567], ["Ga", 0.1669, 0.1654, 0.0567], ["Ga", 0.3339, 0.5006, 0.058], ["Ga", 0.5005, 0.8336, 0.0573], ["Ga", 0.4999, 0.3315, 0.0569], ["Ga", 0.6678, 0.6676, 0.0575], ["Ga", 0.8342, 0.0005, 0.0562], ["Ga", 0.6669, 0.1676, 0.0567], ["Ga", 0.8337, 0.5002, 0.0563], ["Ga", 0.001, 0.8349, 0.0565], ["Ga", 0.9997, 0.3335, 0.0572], ["N", 0.0, 0.5, 0.0711], ["N", 0.1667, 0.8333, 0.0711], ["N", 0.0, 0.0, 0.0711], ["N", 0.1667, 0.3333, 0.0711], ["N", 0.3333, 0.6667, 0.0711], ["N", 0.3333, 0.1667, 0.0711], ["N", 0.5, 0.5, 0.0711], ["N", 0.6667, 0.8333, 0.0711], ["N", 0.5, 0.0, 0.0711], ["N", 0.6667, 0.3333, 0.0711], ["N", 0.8333, 0.6667, 0.0711], ["N", 0.8333, 0.1667, 0.0711], ["Ga", 0.0, 0.5, 0.1141], ["Ga", 0.1667, 0.8333, 0.1141], ["Ga", 0.0, 0.0, 0.1141], ["Ga", 0.1667, 0.3333, 0.1141], ["Ga", 0.3333, 0.6667, 0.1141], ["Ga", 0.3333, 0.1667, 0.1141], ["Ga", 0.5, 0.5, 0.1141], ["Ga", 0.6667, 0.8333, 0.1141], ["Ga", 0.5, 0.0, 0.1141], ["Ga", 0.6667, 0.3333, 0.1141], ["Ga", 0.8333, 0.6667, 0.1141], ["Ga", 0.8333, 0.1667, 0.1141], ["N", 0.1667, 0.6667, 0.1282], ["N", 0.3333, 1.0, 0.1282], ["N", 0.1667, 0.1667, 0.1282], ["N", 0.3333, 0.5, 0.1282], ["N", 0.5, 0.8333, 0.1282], ["N", 0.5, 0.3333, 0.1282], ["N", 0.6667, 0.6667, 0.1282], ["N", 0.8333, 1.0, 0.1282], ["N", 0.6667, 0.1667, 0.1282], ["N", 0.8333, 0.5, 0.1282], ["N", 0.0, 0.8333, 0.1282], ["N", 1.0, 0.3333, 0.1282], ["Ga", 0.1667, 0.6667, 0.1712], ["Ga", 0.3333, 1.0, 0.1712], ["Ga", 0.1667, 0.1667, 0.1712], ["Ga", 0.3333, 0.5, 0.1712], ["Ga", 0.5, 0.8333, 0.1712], ["Ga", 0.5, 0.3333, 0.1712], ["Ga", 0.6667, 0.6667, 0.1712], ["Ga", 0.8333, 1.0, 0.1712], ["Ga", 0.6667, 0.1667, 0.1712], ["Ga", 0.8333, 0.5, 0.1712], ["Ga", 0.0, 0.8333, 0.1712], ["Ga", 1.0, 0.3333, 0.1712], ["N", 0.0, 0.5, 0.1852], ["N", 0.1667, 0.8333, 0.1852], ["N", 0.0, 0.0, 0.1852], ["N", 0.1667, 0.3333, 0.1852], ["N", 0.3333, 0.6667, 0.1852], ["N", 0.3333, 0.1667, 0.1852], ["N", 0.5, 0.5, 0.1852], ["N", 0.6667, 0.8333, 0.1852], ["N", 0.5, 0.0, 0.1852], ["N", 0.6667, 0.3333, 0.1852], ["N", 0.8333, 0.6667, 0.1852], ["N", 0.8333, 0.1667, 0.1852], ["Ga", 0.0, 0.5, 0.2282], ["Ga", 0.1667, 0.8333, 0.2282], ["Ga", 0.0, 0.0, 0.2282], ["Ga", 0.1667, 0.3333, 0.2282], ["Ga", 0.3333, 0.6667, 0.2282], ["Ga", 0.3333, 0.1667, 0.2282], ["Ga", 0.5, 0.5, 0.2282], ["Ga", 0.6667, 0.8333, 0.2282], ["Ga", 0.5, 0.0, 0.2282], ["Ga", 0.6667, 0.3333, 0.2282], ["Ga", 0.8333, 0.6667, 0.2282], ["Ga", 0.8333, 0.1667, 0.2282], ["N", 0.1667, 0.6667, 0.2423], ["N", 0.3333, 1.0, 0.2423], ["N", 0.1667, 0.1667, 0.2423], ["N", 0.3333, 0.5, 0.2423], ["N", 0.5, 0.8333, 0.2423], ["N", 0.5, 0.3333, 0.2423], ["N", 0.6667, 0.6667, 0.2423], ["N", 0.8333, 1.0, 0.2423], ["N", 0.6667, 0.1667, 0.2423], ["N", 0.8333, 0.5, 0.2423], ["N", 0.0, 0.8333, 0.2423], ["N", 1.0, 0.3333, 0.2423], ["H", 0.3333, 1.0, 0.2647], ["H", 0.1667, 0.1667, 0.2647], ["H", 0.3333, 0.5, 0.2647], ["H", 0.5, 0.8333, 0.2647], ["H", 0.6667, 0.6667, 0.2647], ["H", 0.6667, 0.1667, 0.2647], ["H", 0.8333, 0.5, 0.2647], ["H", 0.0, 0.8333, 0.2647], ["H", 1.0, 0.3333, 0.2647], ["O", 0.0473, 0.2757, 0.9197], ["O", 0.6554, 0.6239, 0.8152], ["O", 0.0233, 0.084, 0.8266], ["Zr", 0.708, 0.3814, 0.7499], ["Al", 0.6718, 0.6659, 0.948], ["Zr", 0.1792, 0.1948, 0.9283], ["O", 0.9251, 0.7918, 0.8464], ["N", 0.9467, 0.378, 0.827], ["Zr", 0.5168, 0.3462, 0.6855], ["O", 0.816, 0.3225, 0.7083], ["N", 0.185, 0.3756, 0.8567], ["O", 0.1434, 0.9914, 0.7026], ["Al", 0.823, 0.9453, 0.7682], ["Al", 0.4097, 0.161, 0.8829], ["N", 0.2158, 0.0084, 0.8307], ["O", 0.6161, 0.1858, 0.7622], ["O", 0.8942, 0.3795, 0.7627], ["Zr", 0.5885, 0.4725, 0.8496], ["Zr", 0.3228, 0.8975, 0.837], ["N", 0.3334, 0.1719, 0.9551], ["O", 0.9656, 0.9022, 0.7751], ["O", 0.4747, 0.0892, 0.858], ["O", 0.025, 0.4835, 0.9585], ["N", 0.8889, 0.1331, 0.7769], ["Zr", 0.1254, 0.1664, 0.6878], ["O", 0.8078, 0.1243, 0.6569], ["O", 0.2325, 0.2471, 0.78], ["Al", 0.4607, 0.5442, 0.8982], ["Al", 0.9849, 0.8368, 0.6768], ["Al", 0.8402, 0.4557, 0.8185], ["O", 0.3391, 0.3475, 0.7032], ["O", 0.6548, 0.8461, 0.6594], ["O", 0.1372, 0.6586, 0.7552], ["Zr", 0.8357, 0.0686, 0.9238], ["N", 0.1606, 0.7117, 0.8533], ["O", 0.8265, 0.1727, 0.9593], ["Zr", 0.4639, 0.8248, 0.9326], ["Zr", 0.316, 0.9964, 0.6763], ["Al", 0.8224, 0.9676, 0.6757], ["N", 0.6868, 0.4854, 0.709], ["O", 0.1656, 0.8736, 0.9576], ["N", 0.6419, 0.9316, 0.9069], ["Zr", 0.2746, 0.4026, 0.8166], ["Zr", 0.3203, 0.3935, 0.7481], ["Al", 0.3519, 0.0113, 0.9399], ["N", 0.4927, 0.5904, 0.8594], ["O", 0.5081, 0.3461, 0.8845], ["N", 0.3156, 0.6096, 0.8215], ["O", 0.8477, 0.716, 0.9589], ["O", 0.4393, 0.5411, 0.7793], ["N", 0.9904, 0.0016, 0.6578], ["N", 0.683, 0.3486, 0.9565], ["O", 0.9805, 0.4795, 0.6563], ["Zr", 0.9777, 0.2816, 0.869], ["Zr", 0.663, 0.1495, 0.68], ["O", 0.9681, 0.0736, 0.8883], ["O", 0.3634, 0.6318, 0.9066], ["Zr", 0.1701, 0.0496, 0.7908], ["O", 0.4842, 0.1488, 0.9159], ["O", 0.6221, 0.5905, 0.9135], ["O", 0.7502, 0.8829, 0.8055], ["O", 0.1182, 0.3128, 0.7261], ["Zr", 0.1556, 0.6245, 0.7971], ["Zr", 0.2512, 0.5873, 0.866], ["O", 0.8258, 0.8182, 0.6969], ["Zr", 0.9137, 0.2345, 0.7323], ["Zr", 0.6306, 0.0522, 0.8748], ["Zr", 0.6779, 0.675, 0.7225], ["Al", 0.3566, 0.4961, 0.6756], ["O", 0.6477, 0.8073, 0.9592], ["O", 0.7944, 0.1045, 0.8467], ["O", 0.4485, 0.369, 0.8186], ["O", 0.9917, 0.7057, 0.7038], ["O", 0.0767, 0.4905, 0.8945], ["O", 0.8628, 0.5281, 0.9091], ["Zr", 0.8577, 0.7323, 0.8028], ["Zr", 0.15, 0.8126, 0.7329], ["O", 0.4897, 0.482, 0.6561], ["Zr", 0.4784, 0.8193, 0.6875], ["O", 0.0111, 0.8299, 0.9021], ["O", 0.1914, 0.338, 0.9634], ["O", 0.1413, 0.8512, 0.655], ["O", 0.1465, 0.4259, 0.7842], ["Zr", 0.1879, 0.4801, 0.935], ["O", 0.7947, 0.5143, 0.851], ["N", 0.7995, 0.2144, 0.899], ["O", 0.4952, 0.3709, 0.7539], ["O", 0.0046, 0.0074, 0.9522], ["O", 0.3296, 0.1739, 0.6571], ["O", 0.1914, 0.3421, 0.6594], ["O", 0.3368, 0.3907, 0.9169], ["O", 0.9622, 0.6279, 0.8026], ["Zr", 0.5292, 0.7221, 0.8243], ["O", 0.8614, 0.6703, 0.6551], ["O", 0.3275, 0.6513, 0.961], ["O", 0.5421, 0.5077, 0.9644], ["N", 0.3238, 0.8569, 0.7097], ["O", 0.2346, 0.1076, 0.8922], ["O", 0.6688, 0.3367, 0.6571], ["Al", 0.9625, 0.3178, 0.7906], ["O", 0.6925, 0.83, 0.7465], ["Zr", 0.4761, 0.0373, 0.7377], ["Zr", 0.062, 0.9892, 0.8623], ["Al", 0.007, 0.8457, 0.9409], ["O", 0.2643, 0.9925, 0.7591], ["O", 0.7345, 0.6108, 0.7628], ["Al", 0.8586, 0.0588, 0.8167], ["Zr", 0.8472, 0.3685, 0.9319], ["O", 0.6915, 0.4141, 0.7969], ["O", 0.4708, 0.623, 0.7066], ["O", 0.31, 0.8298, 0.7974], ["O", 0.343, 0.8807, 0.9131], ["O", 0.3488, 0.6428, 0.6586], ["O", 0.507, 0.8697, 0.8464], ["Al", 0.569, 0.4826, 0.786], ["Zr", 0.5245, 0.347, 0.9341], ["N", 0.4812, 0.9783, 0.6578], ["Zr", 0.866, 0.5216, 0.6818], ["Zr", 0.9695, 0.6562, 0.8767], ["O", 0.4642, 0.9709, 0.9623], ["N", 0.6191, 0.0033, 0.7117], ["O", 0.9203, 0.0899, 0.7054], ["N", 0.4875, 0.1621, 0.7043]]}, "definitions": "The barrier for holes is the channel's valence edge less the insulator's, and that for electrons is the insulator's conduction edge less the channel's. By our own rule, the glass's valence edge passes over one filled level for every 20 anions, which in oxides usually puts it 0.2 to 0.7 eV under the highest, and with nitrogen can put it further. Its conduction edge passes over up to as many empty levels that are spread over fewer than ten atoms.", "run_times": ["r²SCAN and HSE06 on the channel's crystal (4 atoms): 11 s on 16 vCPUs (Intel Xeon).", "melt, quench and vibrations of the glass with PET-MAD, 6 runs (107 atoms): 2,417 to 2,640 s each on 4 vCPUs (AMD EPYC).", "r²SCAN relaxation of the glass in the DFT code, 6 runs (107 atoms): 113 to 660 s each on 16 vCPUs (AMD EPYC, Intel Xeon).", "levels of the glass in the DFT code, once with HSE06 and twice with dielectric-dependent PBE0, 6 runs (107 atoms): 195 to 396 s each on 16 vCPUs (AMD EPYC).", "melt and quench of the insulator on the channel with PET-MAD, 10 runs (291 atoms): 698 to 1,657 s each on 16 vCPUs (AMD EPYC, Intel Xeon).", "r²SCAN relaxation of the stack in the DFT code, 10 runs (381 atoms): 311 to 2,048 s each on 16 vCPUs (AMD EPYC, Intel Xeon)."]}